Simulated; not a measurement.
{"formula": "KClF", "space_group": "I4/mmm", "property": "relaxed structure and formation energy", "method": {"name": "r²SCAN", "program": "dft", "known_error": "On oxides and halides in our tests, it missed measured formation enthalpies by 0.07 eV per atom and volumes by 1% on average. Its competing phases and elements may have used any of our builds. Put on one zero, their energies agreed within 0.13 meV per atom in nine of ten, but about one magnetic run in fifty ended in another state."}, "notes": ["A learned potential took the relaxation's first steps, and DFT finished it. No distortion of lower symmetry was looked for, except any that an order of spins or orbitals brings, so the crystal may be unstable against one.", "The hull is built from a list of measured and predicted phases of these elements, in the same method. Most of those were relaxed by a learned potential and then loosely by DFT, which in a few left the potential's cell as it was.", "The formation energy is relative to bcc K, Cl₂ molecules and F₂ molecules.", "Our list of phases has no other structure of this formula, so none was compared.", "The gap of a halide in r²SCAN is typically 25 to 35% too narrow, by our tests."], "structure": {"cell": {"a": 3.765, "c": 18.482}, "sites": [["K", "4e", 0, 0, 0.1718], ["Cl", "4e", 0, 0, 0.4437], ["F", "4e", 0, 0, 0.3131]], "relaxed_in": "r²SCAN", "before_relaxation": {"source": "a calculated one, made by putting other elements into a structure from the Materials Project or the Crystallography Open Database and relaxing it with the learned potential PET-OMat", "space_group": "I4/mmm", "cell": {"a": 3.859, "c": 18.694}, "sites": [["K", "4e", 0, 0, 0.172], ["Cl", "4e", 0, 0, 0.4439], ["F", "4e", 0, 0, 0.3142]]}}, "values": {"formation_energy_eV_per_atom": -2.017, "energy_above_hull_meV_per_atom": 0, "cohesive_energy_eV_per_atom": 3.03, "band_gap_eV": 3.16, "gap_is_direct": false, "least_direct_gap_eV": 3.26, "density_g_per_cm3": 2.37, "volume_Å3_per_atom": 21.83, "magnetic_order": "none", "dimensions_of_bonding": 3, "is_polar": false, "nearest_neighbours_Å": {"Cl–Cl": 2.08, "Cl–F": 2.41, "K–F": 2.61}, "neighbours": {"K": "5 F (1 at 2.61 and 4 at 2.68 Å) and 4 Cl at 3.41 Å", "Cl": "1 Cl at 2.08 Å and 4 K at 3.41 Å", "F": "1 Cl at 2.41 Å and 5 K (1 at 2.61 and 4 at 2.68 Å)"}, "shortest_distances_of_other_pairs_Å": {"K–K": 3.76}, "lowest_mixture_of_other_formulas": [{"formula": "KCl2F", "space_group": "P4/mmm", "share_of_atoms": 0.667, "formation_energy_eV_per_atom": -1.533, "structure_is_from": "OQMD"}, {"formula": "KF", "space_group": "Fm-3m", "share_of_atoms": 0.333, "formation_energy_eV_per_atom": -2.929, "structure_is_from": "the Materials Project"}], "energy_above_that_mixture_meV_per_atom": -19}, "notes_on_the_results": {"notes": ["The relaxed crystal is itself among the listed phases, one from OQMD.", "No moments survive from a start with parallel spins.", "The band gap is indirect, from the zone-boundary point k = (0.5, 0, 0.5) to the zone-boundary point k = (0, 0, 1). The least direct gap lies at the zone-boundary point k = (0, 0, 1). Here k is in the reciprocal axes of the conventional cell."]}, "run_times": {"relaxation_and_ground_state": ["r²SCAN single point, 2 runs (6 atoms): 9 s (288 k-points) and 10 s (72 k-points, spin-polarised) on 4 vCPUs (Intel Xeon).", "r²SCAN relaxation (6 atoms, 72 k-points, 5 steps): 11 s on 4 vCPUs (Intel Xeon).", "r²SCAN single point with band energies, 2 runs (6 atoms, 72 k-points): 4 s (bands at 10 k-points) and 10 s (bands at 60 k-points) on 4 vCPUs (Intel Xeon).", "Together these used 2.9 vCPU-minutes."]}}